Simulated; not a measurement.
{"formula": "CrCl3", "space_group": "C2/m", "property": "magnetocrystalline anisotropy and orbital moments", "method": {"name": "r²SCAN with spin–orbit coupling, in the projected form, by second variation", "program": "dft", "known_error": "On insulators with first-row d³ or high-spin d⁵ ions in our tests, it missed the measured anisotropy by up to 0.35 meV per magnetic atom. On eight of those in the DFT code, second variation missed by up to 0.13 meV, which was half of that crystal's measured value, and gave the wrong sign for one with a tiny anisotropy. r²SCAN has no unique form for spins that can tilt. On 60 random magnets with small cells, in the DFT code but with older PAW data and coarser k-meshes, the spin–orbit part in its multicollinear form, which we trust less, differed from the projected form's by a median of 21%, and had the other sign for 6. In the projected form, second variation came within 10% of self-consistent runs for 56 of the 58 of those that had both."}, "notes": ["These values belong to the calculated collinear order, which may well not be the real one, and another order would have others.", "The anisotropy is for 0 K, and includes the dipolar energy. We haven't tested the orbital moments against measurements.", "The remaining notes are on the crystal's structure and ground state.", "In our tests on five chlorides and bromides, the gap in r²SCAN with a U was up to 1.5 eV too narrow.", "r²SCAN+U+rVV10 can choose the wrong magnetic order, or give one to a crystal that really has none."], "caution": "Some of these results are doubtful; see the notes after them.", "structure": {"cell": {"a": 5.976, "b": 10.345, "c": 6.086, "beta": 108.55}, "sites": [["Cr", "4g", 0, 0.1666, 0], ["Cl", "4i", 0.2211, 0, 0.2331], ["Cl", "8j", 0.251, 0.3236, 0.2307]], "relaxed_in": "r²SCAN+U+rVV10 (U = 1 eV on Cr)", "starting_structure": "a calculated one from the Materials Project"}, "values": {"anisotropy_constant_MJ_per_m3": 0.0, "anisotropy_energy_meV_per_magnetic_atom": 0.0, "hard_axis": "[0.40 0 1]", "direction_is_clear_of_the_known_error": false, "spin_magnetisation_T": 0.39, "orbital_moments_μB": {"spins along [1 0 −0.08]": {"Cr": -0.016}, "spins along b": {"Cr": -0.016}}}, "measured": ["Measured on CrCl3 (phase not stated): saturation magnetisation 0.388 T.", "Measured on CrCl3 (phase not stated): saturation magnetisation 0.387 T."], "ground_state": {"method": "r²SCAN+U+rVV10", "program": "dft", "energy_above_hull_meV_per_atom": 0, "magnetic_order": "ferromagnetic", "kind_of_order_is_decided_in_this_method": false}, "notes_on_the_results": {"notes": ["Spin–orbit coupling is added to the collinear state by second variation. In r²SCAN the spin moments within atomic spheres are Cr 2.70 μB. This calculation leaves out the U, so its moments and gap differ from the ground state's. Without spin–orbit coupling, and on a rough k-mesh, the gap is about 2.5 eV.", "The easiest direction comes out as [1 0 −0.08]. Spins along b cost 0.0000 meV per magnetic atom more, and along [0.40 0 1], the hardest, 0.0061. The barrier between the first two is K = 0.0000 MJ/m³, to within about 0.0001 from the k-points and their smearing. K is too near its error, so which direction is easier isn't settled.", "In meV per magnetic atom, the energy along b less that along [1 0 −0.08] is made of +0.0001 from spin–orbit coupling in second variation and −0.0001 from the dipolar fields between the atoms (without a sample's shape). Half the change in each element's spin–orbit energy is Cr +0.0001, Cl −0.0001. That splits what two elements cause together equally between them, and would add up to the first part if second order were exact.", "Orbital moments are means over a site's atoms, projected on orthogonalised (Löwdin) atomic orbitals, in second variation, and positive where parallel to the atom's spin.", "The anisotropy field 2|K|/M would be 0.0002 T and the hardness 0.01, but no field, magnetic hardness or energy product is given as a value, since K's sign isn't settled.", "The dipolar part is summed over the spin density of the run without spin–orbit coupling. It leaves out each atom's field on itself, taking an atom to be all the points that lie nearest to it.", "In its projected form, r²SCAN sees the spin density only along the direction that is being tested, so a tilt of the spins away from that direction has no exchange field.", "The finest k-mesh has 504 points, with a smearing of 0.05 eV. The directions are compared by their free energies at that smearing. The PAW data and the cutoff, of 528 eV, are the defaults of the DFT code.", "The remaining notes are on the crystal's structure and ground state.", "The magnetic order is undecided, since the lowest states are too close to rank with confidence.", "The gap depends on the order: in r²SCAN+U+rVV10 and on the same k-points, another state, with opposed spins and no net moment, has a gap that is 0.20 eV wider."]}, "run_times": {"this_property": ["r²SCAN single point (8 atoms, 63 k-points, spin-polarised): 14 s on 4 vCPUs (Intel Xeon).", "NumPy and SciPy, dipolar sum over the spin density: 6 s on 4 vCPUs (Intel Xeon).", "r²SCAN single point with force-theorem magnetic anisotropy, continued from the converged state (8 atoms, 63 k-points, 504-point k-mesh for the non-self-consistent bands, spin-polarised): 2.7 min on 4 vCPUs (Intel Xeon).", "Together these used 12 vCPU-minutes."]}}